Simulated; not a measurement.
{"formula": "Ge3Te2Se", "space_group": "Pmmn", "property": "spin–orbit splittings at the band edges", "method": {"name": "r²SCAN with spin–orbit coupling", "program": "dft", "known_error": "In our tests on 11 semiconductors with no atom heavier than tellurium, r²SCAN's split-off energies were typically 5% under the measured ones (in Carrier and Wei, arXiv:cond-mat/0403409), while its gaps are usually too narrow, and its spin splittings have had only one test against measurement (Sakano et al., arXiv:1205.3005)."}, "notes": ["The bands, and so the gap, were made self-consistent with spin–orbit coupling, with no atom moved.", "The crystal has an inversion, which with time reversal keeps every level twofold, so no band's spins are split.", "Coordinates of k are in the reciprocal axes of the conventional cell."], "caution": "The crystal's structure or ground state is in some doubt; see the notes after the results.", "structure": {"origin_choice": 2, "cell": {"a": 4.131, "b": 12.363, "c": 5.924}, "sites": [["Ge", "2a", 0.25, 0.25, 0.2022], ["Ge", "4e", 0.25, 0.5897, 0.236], ["Te", "4e", 0.25, 0.5792, 0.7482], ["Se", "2a", 0.25, 0.25, 0.7727]], "relaxed_in": "r²SCAN+rVV10", "starting_structure": "a calculated one from the Alexandria database"}, "values": {"r²SCAN_gap_without_the_coupling_eV": 0.3, "r²SCAN_gap_with_the_coupling_eV": 0.21, "valence_top_at": "near k = (0, 0.08, 0)", "conduction_bottom_at": "near k = (0.48, 0, 0.5)", "valence_spin_splitting_meV": 0, "valence_spin_splitting_coefficient_α_eV_Å": 0, "conduction_spin_splitting_meV": 0, "conduction_spin_splitting_coefficient_α_eV_Å": 0}, "ground_state": {"method": "r²SCAN+rVV10", "program": "dft", "energy_above_hull_meV_per_atom": 67, "magnetic_order": "none"}, "notes_on_the_results": {"notes": ["Without the coupling, neither edge is a threefold level that lies clear of the other bands, so no split-off energy is given.", "The remaining notes are on the crystal's structure and ground state.", "Another structure of this formula, one from OQMD in space group P3m1, lies 22 meV per atom below the crystal.", "In r²SCAN+rVV10, a gap as narrow as this crystal's is often half the real one, or less."]}, "run_times": {"this_property": ["r²SCAN single point, 2 runs (12 atoms): 11 s (32 k-points) and 24 s (150 k-points) on 4 vCPUs (AMD EPYC).", "r²SCAN single point with band energies, 2 runs (12 atoms, 72 k-points): 11 s (bands at 67 k-points) and 12 s (bands at 110 k-points) on 16 vCPUs (AMD EPYC).", "r²SCAN single point with band energies, 2 runs (12 atoms, 72 k-points): 22 s (bands at 25 k-points) and 26 s (bands at 45 k-points) on 4 vCPUs (AMD EPYC).", "r²SCAN+SOC single point with band energies (12 atoms, 60 k-points, with a search for the band edges over many further k-points): 34 s on 16 vCPUs (AMD EPYC).", "Together these used 21 vCPU-minutes."]}}